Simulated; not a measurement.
{"formula": "BaCu2SnSe4", "space_group": "Ama2", "property": "orbital make-up of the electronic states", "method": {"name": "r²SCAN+rVV10, with Löwdin's projections of the states", "program": "our DFT code", "known_error": "In our tests on 61 crystals, our DFT code and VASP agreed within 0.05 eV on a centre and 1 point on a share nine times in ten, but another choice of orbitals often changes a share by 10 to 60% of itself, and typically moves a centre by 0.1 eV, or by 0.3 for an early metal's d and 0.7 for a metal's p."}, "notes": ["Our DFT code projects the states on free atoms' orbitals, made orthogonal by Löwdin's method, and our own script averages over energy, so counts and shares are approximate.", "A shell's centre is the mean energy of the middle 80% of its filled states, over all its element's atoms, and its marks are the means around their 10% and 90% points. Its count includes its share of the bonds, so a formally empty shell has one too.", "Energies are from the valence-band top, and states are counted down to −12 eV, or −17 for Ba 5p, Sn 5s, Sn 5p and Se 4p. A shell may have gaps between its marks, so its centre is a mean and needn't be a level. Weight in a distant band can pull a mark far out, and the centre too.", "The shares of the highest filled and the lowest empty state are means over any states that are degenerate with them. Those within 0.3 eV can differ, since a flatter band nearby can outweigh that state.", "The rest of the states lies in shells that aren't named, such as most elements' outer s, or in no orbital, as between the atoms. At the lowest empty state it is so large that the named shells are a poor description. Most metals' empty p shells aren't projected on, so their neighbours' counts and shares take in part of that weight.", "The empty d shell of Ba is projected on for the shares, and not for the counts.", "The d shell of Ba is wide enough to take in part of the neighbours' states, so its weight in the filled states can be too high.", "These states are calculated without spin–orbit coupling, which would split Ba 5p, Se 4p and Sn 5p.", "The remaining notes are on the crystal's structure and ground state.", "r²SCAN+rVV10 puts Cu's and Ag's filled d levels too high, so such a compound's gap is typically 0.6 to 1.1 eV too narrow, and can close."], "values": {"filled_shells": {"Ba 5p": {"electrons_per_atom": 6.0, "centre_eV": -13.13, "lower_mark_eV": -14.0, "upper_mark_eV": -12.6}, "Cu 3d": {"electrons_per_atom": 9.8, "centre_eV": -1.86, "lower_mark_eV": -3.4, "upper_mark_eV": -0.7}, "Sn 5s": {"electrons_per_atom": 1.3, "centre_eV": -8.46, "lower_mark_eV": -14.1, "upper_mark_eV": -4.6}, "Sn 5p": {"electrons_per_atom": 2.1, "centre_eV": null, "lower_mark_eV": null, "upper_mark_eV": -1.8}, "Se 4p": {"electrons_per_atom": 4.9, "centre_eV": -3.19, "lower_mark_eV": -5.5, "upper_mark_eV": -0.8}}, "shares_within_0.3_eV_of_the_valence_band_top_percent": {"Cu 3d": 48, "Se 4p": 46, "Ba 5d": 2, "Sn 5p": 1, "the rest": 4}, "shares_within_0.3_eV_of_the_conduction_band_bottom_percent": {"Se 4p": 42, "Sn 5s": 25, "Ba 5d": 8, "Cu 3d": 6, "Sn 5p": 1, "the rest": 18}, "shares_of_the_highest_filled_state_percent": {"Cu 3d": 51, "Se 4p": 44, "Sn 5p": 2, "Ba 5d": 1, "the rest": 2}, "shares_of_the_lowest_empty_state_percent": {"Se 4p": 35, "Sn 5s": 17, "Cu 3d": 1, "Sn 5p": 1, "Ba 5d": 1, "the rest": 46}}, "structure": {"cell": {"a": 11.031, "b": 11.232, "c": 6.745}, "sites": [["Ba", "4a", 0, 0, 0], ["Cu", "8c", 0.1297, 0.2201, 0.404], ["Sn", "4b", 0.25, 0.3514, 0.9044], ["Se", "4b", 0.25, 0.062, 0.253], ["Se", "4b", 0.25, 0.3901, 0.2763], ["Se", "8c", 0.0693, 0.2443, 0.7461]], "relaxed_in": "r²SCAN+rVV10", "starting_structure": "a measured one from the Crystallography Open Database"}, "ground_state": {"method": "r²SCAN+rVV10", "program": "our DFT code", "energy_above_hull_meV_per_atom": 4, "magnetic_order": "none"}, "notes_on_the_results": {"notes": ["Part of Sn 5p lies far down, among the s bands, which pull its lower mark down to −13.6 eV, and can pull its centre too, which comes out at −5.66 eV, so neither is given as a value.", "The highest energy at which Ba 5p holds most of the states is −12.44 eV, and the next band begins 4.55 eV above that."]}, "run_times": {"this_property": ["Our DFT code, r²SCAN+rVV10 single point with density of states, 2 runs (16 atoms, 75 k-points, 500-point k-mesh for the density of states): 84 to 86 s each on 16 vCPUs (AMD EPYC).", "Of these, the runs added for the analysis of the shells (methods run: r²SCAN+rVV10) used 23 vCPU-minutes.", "Of these, the runs added for the analysis of the band edges (methods run: r²SCAN+rVV10) used 22 vCPU-minutes.", "A calculation may also rest on runs that weren't added for it."]}}